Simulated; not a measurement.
{"formula": "C16H18OS", "space_group": "P-1", "property": "orbital make-up of the electronic states", "method": {"name": "r²SCAN+rVV10, with Löwdin's projections of the states", "program": "our DFT code", "known_error": "In our tests on 61 crystals, our DFT code and VASP agreed within 0.05 eV on a centre and 1 point on a share nine times in ten, but another choice of orbitals often changes a share by 10 to 60% of itself, and typically moves a centre by 0.1 eV, or by 0.3 for an early metal's d and 0.7 for a metal's p."}, "notes": ["Our DFT code projects the states on free atoms' orbitals, made orthogonal by Löwdin's method, and our own script averages over energy, so counts and shares are approximate.", "A shell's centre is the mean energy of the middle 80% of its filled states, over all its element's atoms, and its marks are the means around their 10% and 90% points. Its count includes its share of the bonds, so a formally empty shell has one too.", "What a shell has below the lowest energy that is counted, as in the 2s bands of N, O and F, is left out, so its count can be short.", "Energies are from the valence-band top, and states are counted down to −12 eV. A shell may have gaps between its marks, so its centre is a mean and needn't be a level. Weight in a distant band can pull a mark far out, and the centre too.", "The shares of the highest filled and the lowest empty state are means over any states that are degenerate with them. Those within 0.3 eV can differ, since a flatter band nearby can outweigh that state.", "The rest of the states lies in shells that aren't named, such as most elements' outer s, or in no orbital, as between the atoms.", "The remaining notes are on the crystal's structure and ground state.", "In a crystal of molecules, the gap in r²SCAN+rVV10 was typically 35 to 45% narrower than by G₀W₀ in our tests."], "structure": {"cell": {"a": 5.56, "b": 9.981, "c": 11.655, "alpha": 82.49, "beta": 86.16, "gamma": 77.99}, "sites": [["C", "2i", 0.0003, 0.2309, 0.042], ["C", "2i", 0.0383, 0.1564, 0.7058], ["C", "2i", 0.0604, 0.2904, 0.5085], ["C", "2i", 0.0539, 0.9397, 0.2159], ["C", "2i", 0.0414, 0.8126, 0.4072], ["C", "2i", 0.1109, 0.3443, 0.0829], ["C", "2i", 0.2268, 0.2639, 0.1971], ["C", "2i", 0.2309, 0.0074, 0.247], ["C", "2i", 0.2189, 0.8801, 0.4388], ["C", "2i", 0.2507, 0.1299, 0.0364], ["C", "2i", 0.3302, 0.1152, 0.1648], ["C", "2i", 0.3206, 0.3507, 0.9939], ["C", "2i", 0.3134, 0.9749, 0.3598], ["C", "2i", 0.403, 0.223, 0.966], ["C", "2i", 0.4094, 0.3314, 0.246], ["C", "2i", 0.4527, 0.4484, 0.6781], ["H", "2i", -0.014, 0.4411, 0.0959], ["H", "2i", 0.0598, 0.3844, 0.5473], ["H", "2i", 0.0135, 0.0388, 0.8709], ["H", "2i", 0.0468, 0.6819, 0.5691], ["H", "2i", 0.0789, 0.737, 0.0429], ["H", "2i", 0.0768, 0.261, 0.2626], ["H", "2i", 0.1341, 0.805, 0.8954], ["H", "2i", 0.1746, 0.2079, 0.7335], ["H", "2i", 0.2515, 0.2493, 0.482], ["H", "2i", 0.2565, 0.0313, 0.0047], ["H", "2i", 0.282, 0.8576, 0.5267], ["H", "2i", 0.2851, 0.4616, 0.7331], ["H", "2i", 0.3995, 0.4404, 0.9652], ["H", "2i", 0.4538, 0.0249, 0.3856], ["H", "2i", 0.4214, 0.515, 0.5965], ["H", "2i", 0.5308, 0.0926, 0.1689], ["H", "2i", 0.4389, 0.8115, 0.09], ["H", "2i", 0.51, 0.3409, 0.6623], ["O", "2i", 0.3917, 0.7278, 0.7181], ["S", "2i", 0.2987, 0.5114, 0.2506]], "relaxed_in": "r²SCAN+rVV10", "starting_structure": "a measured one from the Crystallography Open Database"}, "values": {"filled_shells": {"C 2p": {"electrons_per_atom": 2.9, "centre_eV": -4.41, "lower_mark_eV": -8.6, "upper_mark_eV": -1.0}, "H 1s": {"electrons_per_atom": 0.7, "centre_eV": -5.3, "lower_mark_eV": -9.6, "upper_mark_eV": -2.5}, "O 2p": {"electrons_per_atom": 4.6, "centre_eV": -3.76, "lower_mark_eV": -6.8, "upper_mark_eV": -0.7}, "S 3p": {"electrons_per_atom": 4.0, "centre_eV": -2.48, "lower_mark_eV": -6.8, "upper_mark_eV": -0.6}}, "shares_within_0.3_eV_of_the_valence_band_top_percent": {"C 2p": 90, "H 1s": 5, "O 2p": 3, "S 3p": 2, "the rest": 1}, "shares_within_0.3_eV_of_the_conduction_band_bottom_percent": {"C 2p": 54, "O 2p": 24, "S 3p": 8, "H 1s": 6, "the rest": 8}, "shares_of_the_highest_filled_state_percent": {"C 2p": 90, "H 1s": 5, "O 2p": 3, "S 3p": 2, "the rest": 1}, "shares_of_the_lowest_empty_state_percent": {"C 2p": 55, "O 2p": 23, "S 3p": 9, "H 1s": 5, "the rest": 8}}, "ground_state": {"method": "r²SCAN+rVV10", "program": "our DFT code", "energy_above_hull_meV_per_atom": 151, "magnetic_order": "none"}, "notes_on_the_results": {"notes": ["The remaining notes are on the crystal's structure and ground state.", "Its volume ends 9% smaller than in the measured structure from which it began. The calculation leaves out thermal and zero-point expansion."]}, "run_times": {"this_property": ["Our DFT code, r²SCAN+rVV10 single point with density of states (72 atoms, 45 k-points, 300-point k-mesh for the density of states): 5.5 min on 16 vCPUs (Intel Xeon)."]}}